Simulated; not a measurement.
{"material": "amorphous C₈₉H₁₁ at 2.505 g/cm³", "family": "covalent amorphous films", "design": {"base": "C", "second": "H", "second_percent": 11, "third": null, "third_percent": 0, "fourth": null, "fourth_percent": 0, "packing": 77}, "nominal_atomic_percent": {"C": 89.0, "H": 11.0}, "method": "One cell of this glass, which learned potentials quenched from the melt and DFT then relaxed. One cell's values scatter about the glass's. Springs hindered gas molecules from forming while it was hot, and where there is Si they also hinder any O from bonding to C or H. The density is an input. So fast a quench leaves far more dangling bonds than a real film has, and the composition may really crystallise or unmix. VASP then calculated the cells in r²SCAN+rVV10 at one k-point, without spin. A cell counts as relaxed if no force is over 0.15 eV/Å. A learned potential proposes how the ions follow a strain or a field, and directions in which it slides are pinned. That can leave one cell's modulus a fifth too high. The moduli are Voigt's averages, an upper bound. Neighbours are counted within 0.4 Å of the sum of their covalent radii but not across four-membered rings, and their means are over the atoms other than hydrogen. The mean bond length averages each kind of bond's median, and leaves out bonds to hydrogen. The formation energy is from the elements' crystals and molecules, whose runs had their own cutoff and k-meshes, with no correction. The electrons' responses are plain r²SCAN's. The spectrum is of independent electrons on a finer mesh, with the empty bands raised by HSE06's shift. The index is at 633 nm, from ε∞ in a finite field, with that spectrum's dispersion. A defect's absorption can pull a cell's index below √ε∞.", "check_against_measurements": {"summary": "Against measurements on deposited films, at their measured densities, this method's mean error, and its root-mean-square error in a change, were: Young's modulus 15% high and 31% (9 cases, and 4 with no value); index 31% high and 76% (10 cases, and 7 with no value); dielectric constant κ 4% low and 23% (13 cases, and 1 with no value). Over amorphous materials of all sorts, they were 1% high and 2% for 50 bond lengths, and 1% high and 13% for 53 coordination numbers. The index did no better than predicting no change. No formation energy or thermal conductivity was compared.", "properties": {"Young's modulus": {"bar": "missed, with an error in a change of 31%, against a bar of 22% and 143% for predicting no change", "least_change_taken_as_resolved": "37%"}, "dielectric constant κ": {"bar": "missed, with an error in a change of 23%, against a bar of 15% and 40% for predicting no change", "least_change_taken_as_resolved": "27%"}, "mean bond length": {"bar": "missed, with an error in a change of 2.7% among films, against a bar of 2% and 22% for predicting no change", "least_change_taken_as_resolved": "4%"}, "mean coordination number": {"bar": "missed, with an error in a change of 13% (15% among films), against a bar of 10% and 69% for predicting no change", "least_change_taken_as_resolved": "17%"}}, "failed": {"refractive index": "an error in a change of 76%, against a bar of 3.5% and 18% for predicting no change"}}, "atoms_in_the_cell": {"C": 97, "H": 12}, "density_g_per_cm3": 2.505, "youngs_modulus_gpa": 369.991, "mean_coordination": 3.32, "mean_bond_length_angstrom": 1.467, "formation_energy_ev_per_atom": 0.472, "pressure_gpa": 7.952, "bulk_modulus_gpa": 222.551, "shear_modulus_gpa": 151.274, "hse06_gap_between_levels_at_gamma_ev": 0.296, "failures": ["It gave no response to a field. Its gap in r²SCAN is under 0.25 eV, which is too narrow for a finite field."], "structure_from_the_learned_potential": {"cubic_cell_side_angstrom": 9.206, "positions_angstrom": {"C": [[8.075, 6.105, 2.157], [0.744, 6.203, 5.309], [7.529, 5.589, 7.032], [6.554, 7.906, 3.423], [3.453, 2.225, 5.663], [2.723, 0.581, 0.972], [5.27, 4.839, 5.565], [4.209, 7.35, 7.881], [0.323, 6.84, 0.333], [7.482, 0.224, 7.867], [7.413, 7.752, 6.04], [5.012, 0.592, 4.086], [8.65, 3.8, 8.809], [4.898, 7.983, 0.91], [1.132, 0.585, 3.41], [7.066, 1.377, 5.325], [5.78, 4.048, 6.693], [0.157, 1.537, 6.32], [6.564, 8.45, 7.126], [0.099, 6.056, 1.491], [3.248, 0.123, 2.394], [7.75, 8.417, 1.059], [1.788, 7.063, 7.53], [8.49, 0.232, 1.949], [8.822, 8.693, 8.072], [1.803, 3.177, 3.08], [5.577, 1.104, 5.225], [1.607, 6.779, 8.867], [1.53, 0.163, 0.448], [2.451, 5.422, 1.417], [6.867, 0.237, 0.117], [0.85, 0.393, 8.406], [1.017, 1.504, 7.543], [8.858, 8.111, 6.629], [7.248, 2.713, 4.695], [0.837, 4.17, 2.833], [4.076, 2.404, 2.808], [2.774, 2.676, 8.918], [1.502, 1.953, 4.019], [8.491, 3.11, 4.41], [3.084, 3.374, 2.582], [5.304, 2.74, 7.065], [3.748, 1.149, 3.551], [2.115, 4.354, 6.312], [3.072, 5.628, 4.666], [8.063, 0.357, 4.625], [5.426, 8.187, 7.809], [5.909, 6.901, 1.139], [6.947, 6.398, 6.032], [0.241, 4.57, 7.907], [7.0, 1.521, 0.866], [6.193, 1.315, 2.249], [3.106, 7.396, 7.063], [4.767, 4.6, 1.224], [7.581, 8.164, 4.535], [0.782, 7.184, 4.235], [5.1, 5.893, 0.719], [5.545, 6.967, 4.02], [7.105, 7.251, 1.944], [0.459, 2.462, 5.075], [3.2, 3.649, 5.864], [2.075, 8.831, 3.095], [1.349, 3.928, 7.398], [0.512, 6.858, 6.696], [8.87, 5.751, 7.345], [2.826, 1.637, 4.587], [3.143, 6.74, 3.797], [5.746, 3.519, 1.378], [8.762, 4.137, 3.425], [4.688, 1.103, 8.843], [1.952, 5.437, 5.426], [7.813, 5.094, 3.07], [4.048, 6.847, 0.1], [3.997, 4.586, 5.104], [5.47, 2.222, 8.303], [7.881, 1.154, 6.64], [7.33, 3.701, 8.591], [3.472, 1.417, 0.087], [1.998, 7.534, 3.614], [5.415, 9.022, 9.111], [4.747, 1.907, 6.022], [6.411, 2.778, 0.113], [8.99, 0.063, 3.355], [6.822, 4.468, 7.486], [8.902, 0.222, 5.872], [8.345, 1.479, 1.495], [5.244, 2.419, 2.194], [5.682, 9.15, 2.952], [4.476, 8.399, 2.318], [3.477, 4.492, 1.759], [1.13, 5.199, 1.903], [1.731, 2.609, 7.899], [8.916, 7.892, 3.925], [5.903, 6.08, 5.189], [2.698, 6.416, 0.46], [4.376, 7.225, 3.351], [8.633, 7.801, 0.013]], "H": [[0.962, 3.323, 5.474], [6.39, 3.198, 4.261], [6.657, 3.923, 1.838], [9.158, 3.143, 0.286], [1.029, 8.691, 1.106], [2.27, 3.059, 0.599], [3.218, 7.831, 6.077], [6.929, 1.636, 2.984], [3.471, 3.462, 8.629], [8.798, 2.319, 1.991], [9.103, 5.538, 5.147], [6.862, 5.07, 3.568]]}}, "structure_relaxed_by_dft": {"cubic_cell_side_angstrom": 9.206, "positions_angstrom": {"C": [[8.093, 6.132, 2.178], [0.753, 6.214, 5.328], [7.545, 5.579, 7.032], [6.556, 7.912, 3.408], [3.434, 2.201, 5.692], [2.72, 0.586, 0.99], [5.273, 4.823, 5.558], [4.213, 7.356, 7.873], [0.343, 6.855, 0.349], [7.489, 0.236, 7.85], [7.406, 7.748, 6.035], [5.022, 0.589, 4.093], [8.668, 3.776, 8.802], [4.905, 7.975, 0.897], [1.135, 0.592, 3.421], [7.068, 1.372, 5.323], [5.787, 4.038, 6.691], [0.151, 1.533, 6.31], [6.571, 8.446, 7.12], [0.127, 6.082, 1.513], [3.244, 0.117, 2.399], [7.744, 8.421, 1.042], [1.783, 7.131, 7.537], [8.501, 0.239, 1.931], [8.818, 8.688, 8.062], [1.808, 3.18, 3.084], [5.581, 1.097, 5.227], [1.615, 6.791, 8.878], [1.525, 0.175, 0.462], [2.467, 5.422, 1.419], [6.865, 0.236, 0.113], [0.864, 0.37, 8.392], [1.013, 1.492, 7.534], [8.85, 8.106, 6.621], [7.244, 2.709, 4.682], [0.834, 4.176, 2.829], [4.082, 2.401, 2.821], [2.754, 2.678, 8.932], [1.499, 1.969, 4.002], [8.486, 3.109, 4.401], [3.083, 3.366, 2.59], [5.289, 2.744, 7.083], [3.744, 1.133, 3.559], [2.141, 4.373, 6.334], [3.067, 5.615, 4.649], [8.054, 0.349, 4.619], [5.43, 8.188, 7.797], [5.924, 6.901, 1.151], [6.949, 6.389, 6.032], [0.255, 4.569, 7.911], [6.992, 1.516, 0.868], [6.209, 1.309, 2.242], [3.104, 7.462, 7.071], [4.777, 4.598, 1.251], [7.572, 8.164, 4.529], [0.777, 7.181, 4.246], [5.114, 5.892, 0.741], [5.544, 6.963, 4.018], [7.111, 7.268, 1.945], [0.451, 2.461, 5.077], [3.193, 3.624, 5.842], [2.072, 8.821, 3.099], [1.37, 3.942, 7.405], [0.518, 6.868, 6.707], [8.877, 5.759, 7.359], [2.819, 1.631, 4.585], [3.132, 6.729, 3.777], [5.756, 3.511, 1.389], [8.767, 4.14, 3.417], [4.683, 1.107, 8.838], [1.959, 5.438, 5.429], [7.816, 5.109, 3.067], [4.065, 6.829, 0.094], [4.0, 4.572, 5.092], [5.461, 2.233, 8.32], [7.882, 1.166, 6.641], [7.336, 3.691, 8.598], [3.471, 1.426, 0.096], [1.987, 7.516, 3.599], [5.414, 9.033, 9.105], [4.731, 1.878, 6.05], [6.41, 2.779, 0.128], [8.988, 0.067, 3.337], [6.84, 4.449, 7.475], [8.918, 0.212, 5.858], [8.35, 1.489, 1.473], [5.252, 2.41, 2.209], [5.69, 9.15, 2.943], [4.478, 8.388, 2.307], [3.491, 4.493, 1.776], [1.136, 5.202, 1.902], [1.724, 2.601, 7.89], [8.91, 7.887, 3.924], [5.907, 6.071, 5.185], [2.707, 6.4, 0.449], [4.378, 7.218, 3.339], [8.634, 7.8, 0.008]], "H": [[0.954, 3.323, 5.468], [6.379, 3.182, 4.239], [6.67, 3.912, 1.859], [9.186, 3.131, 0.287], [1.013, 8.699, 1.108], [2.215, 3.062, 0.598], [3.212, 7.927, 6.092], [6.928, 1.638, 2.988], [3.449, 3.475, 8.649], [8.741, 2.345, 2.003], [9.11, 5.548, 5.157], [6.859, 5.077, 3.555]]}}, "run_times": ["melt and quenches on learned NEPs in LAMMPS, and an anneal on PET-MAD-S 1.6, 6 runs (108 to 109 atoms): 3,562 to 6,344 s each on 4 vCPUs (AMD EPYC, Intel Xeon).", "r²SCAN+rVV10 relaxation in VASP, 3 runs (109 atoms): 198 to 298 s each on 16 vCPUs (AMD EPYC, Intel Xeon).", "a step, with no result: 25 s on 16 vCPUs (Intel Xeon).", "r²SCAN+rVV10 elastic constants in VASP, 3 runs (109 atoms): 466 to 842 s each on 16 vCPUs (AMD EPYC, Intel Xeon).", "HSE06 levels in VASP (109 atoms): 290 s on 16 vCPUs (Intel Xeon).", "r²SCAN optical spectrum in VASP (109 atoms): 267 s on 16 vCPUs (AMD EPYC)."]}